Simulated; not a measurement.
{"formula": "Mn2GeS4", "space_group": "Pnma", "property": "relaxed structure and formation energy", "method": {"name": "r²SCAN", "program": "dft", "known_error": "On compounds other than oxides and halides in our tests, it missed measured formation enthalpies by 0.06 eV per atom and volumes by 1.6% on average. Its competing phases and elements may have used one too. Put on one zero, their energies agreed within 0.13 meV per atom in nine of ten, but about one magnetic run in fifty ended in another state."}, "notes": ["A learned potential took the relaxation's first steps, and DFT finished it. No distortion of lower symmetry was looked for, except any that an order of spins or orbitals brings, so the crystal may be unstable against one.", "The hull is built from a list of measured and predicted phases of these elements, in the same method. Most of those were relaxed by a learned potential and then loosely by DFT, which in a few left the potential's cell as it was.", "In our tests the cohesive energies of 22 transition metals missed by 0.4 eV per atom on average, and a compound carries its elements' errors in proportion.", "A label such as Mn1 counts that element's sites, in the structure's order.", "Our list of phases has no other structure of this formula, so none was compared.", "r²SCAN can choose the wrong magnetic order, or give one to a crystal that really has none."], "caution": "Some of these results are doubtful; see the notes after them.", "structure": {"cell": {"a": 12.717, "b": 7.403, "c": 6.021}, "sites": [["Mn", "4a", 0, 0, 0], ["Mn", "4c", 0.2287, 0.25, 0.4933], ["Ge", "4c", 0.4105, 0.25, 0.9146], ["S", "4c", 0.0702, 0.25, 0.7426], ["S", "4c", 0.4073, 0.25, 0.2789], ["S", "8d", 0.1677, 0.5157, 0.2495]], "relaxed_in": "r²SCAN", "before_relaxation": {"source": "a calculated one from the Materials Project", "space_group": "Pnma", "cell": {"a": 12.766, "b": 7.387, "c": 6.029}, "sites": [["Mn", "4a", 0, 0, 0], ["Mn", "4c", 0.2299, 0.25, 0.497], ["Ge", "4c", 0.4101, 0.25, 0.9169], ["S", "4c", 0.0706, 0.25, 0.7435], ["S", "4c", 0.407, 0.25, 0.286], ["S", "8d", 0.168, 0.513, 0.2482]]}}, "values": {"formation_energy_eV_per_atom": -0.814, "energy_above_hull_meV_per_atom": 0, "cohesive_energy_eV_per_atom": 3.98, "band_gap_eV": 1.12, "gap_is_direct": false, "least_direct_gap_eV": 1.14, "density_g_per_cm3": 3.64, "volume_Å3_per_atom": 20.24, "magnetic_order": "antiferromagnetic", "kind_of_order_is_decided_in_this_method": true, "net_moment_μB_per_formula_unit": 0.0, "dimensions_of_bonding": 3, "is_polar": false, "nearest_neighbours_Å": {"Ge–S": 2.19, "Mn–S": 2.51}, "neighbours": {"Mn1": "6 S (4 at 2.57 and 2 at 2.61 Å) [MnS₆ octahedron, angles 84 to 96°]", "Mn2": "6 S at 2.51 to 2.67 Å [MnS₆ octahedron, angles 81 to 100°]", "Ge": "4 S (1 at 2.19, 2 at 2.23 and 1 at 2.24 Å) [GeS₄ tetrahedron, angles 102 to 116°]", "S1": "1 Ge at 2.24 Å and 3 Mn (1 at 2.51 and 2 at 2.57 Å)", "S2": "1 Ge at 2.19 Å and 3 Mn (2 at 2.57 and 1 at 2.61 Å)", "S3": "1 Ge at 2.23 Å and 3 Mn (1 at 2.57, 1 at 2.61 and 1 at 2.67 Å)"}, "shortest_distances_of_other_pairs_Å": {"Mn–Ge": 3.31, "Mn–Mn": 3.7}, "lowest_mixture_of_other_formulas": [{"formula": "MnS", "space_group": "F-43m", "share_of_atoms": 0.571, "formation_energy_eV_per_atom": -1.12, "structure_is_from": "the Materials Project"}, {"formula": "GeS2", "space_group": "P2_1/c", "share_of_atoms": 0.429, "formation_energy_eV_per_atom": -0.402, "structure_is_from": "the Materials Project"}], "energy_above_that_mixture_meV_per_atom": -2}, "measured": ["Measured: density 3.56 g/cm³ (olivine, pycnometry).", "Measured: density 3.59 g/cm³ (olivine, X-ray density).", "Measured: volume 20.55 Å³/atom (diffraction)."], "notes_on_the_results": {"notes": ["Through its 6 S, Mn1 shares edges with 4 Mn and 2 Ge, and corners with 4 Mn (Mn–S–Mn 123 to 130°) and 2 Ge. Through its 6 S, Mn2 shares edges with 2 Mn and 1 Ge, and corners with 8 Mn (Mn–S–Mn 123 to 133°) and 4 Ge. Through its 4 S, Ge shares edges with 3 Mn, and corners with 6 Mn.", "The formation energy is relative to antiferromagnetic δ-Mn (lower in r²SCAN than its usual form), diamond Ge and orthorhombic S₈.", "The MnS in the mixture lies 45 meV per atom below its usual form, which is in space group Fm-3m (COD 9008675).", "The relaxed crystal is itself among the listed phases, and the Materials Project or the COD lists a sample in its space group.", "The band gap is indirect, from Γ to a point near k = (0.11, 0, 0.42). The least direct gap lies at Γ. Here k is in the reciprocal axes of the conventional cell.", "Without a U, the gap in r²SCAN of a compound with moments on an open d shell can be several times too narrow."]}, "run_times": {"relaxation_and_ground_state": ["The learned potential PET-OMat, first guess at the structure, which DFT may not use (28 atoms): 6 s on 4 vCPUs (AMD EPYC).", "r²SCAN single point (28 atoms, 16 k-points, spin-polarised): 29 s on 4 vCPUs (AMD EPYC).", "r²SCAN single point, 41 runs (spin-polarised): from 10 s (28 atoms, 36 k-points, light settings) to 29 s (56 atoms, 16 k-points, light settings) on 16 vCPUs (AMD EPYC), summing to 13 min.", "r²SCAN relaxation, 2 runs (28 atoms, spin-polarised, 5 steps): 17 s (18 k-points) and 23 s (36 k-points) on 16 vCPUs (AMD EPYC).", "r²SCAN single point with band energies, 4 runs (28 atoms, 90 k-points, spin-polarised): from 31 s (bands at 13 k-points) to 58 s (bands at 80 k-points) on 16 vCPUs (AMD EPYC), summing to 2.6 min.", "Together these used 4.3 vCPU-hours."]}}